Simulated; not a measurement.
{"formula": "PtS", "space_group": "P4_2/mmc", "property": "point defect", "of": {"defect": "Pr on Pt's site"}, "method": {"name": "DD-RSH-CAM supercell at one k-point, with the atoms held where r²SCAN left them after a search in PBEsol, and corrected for its size, with the 4f electrons of Pr held in the core, as many as Pr³⁺ has", "program": "VASP 6.6.1, with our DFT code for the band gap and the permittivities, and pydefect 0.10.1 for the correction", "known_error": "This sort of defect wasn't checked systematically, but donors' levels deeper than 0.1 eV were 0.4 eV from measured ones on average, and anion vacancies' 0.2 eV; any level at which the 4f shell of Pr gains or loses an electron is missing, and so is any charge that needs one."}, "notes": ["Charges from +1 to −1 were calculated, in a supercell of 48 atoms whose images lie 9.9 Å apart. There, at one k-point, VASP relaxed seven defect structures with PBEsol, and then, with r²SCAN, the best at each charge that the defect held. A relaxation stops, often at its first step in the second functional, once it is predicted to gain under 4 meV more in the first or 8 meV in the second, and that gain is counted. One that runs out of steps may have up to 50 meV left. The size correction (after Kumagai and Oba) uses a static permittivity of 12.3 to 16.5 by axis.", "The 4f electrons of Pr are held in the core, so any band edge, level or trapping that they would bring is left out.", "Only the nearest neighbours are listed, so longer bonds may be left out."], "caution": "Some of these results are doubtful; see the notes after them.", "structure": {"cell": {"a": 3.495, "c": 6.112}, "sites": [["Pt", "2c", 0, 0.5, 0], ["S", "2e", 0, 0, 0.25]], "relaxed_in": "r²SCAN", "starting_structure": "a measured one from the Crystallography Open Database"}, "values": {"host_band_gap_eV": 1.67, "stable_charges": [1, 0], "transition_levels": [{"charges": "+1/0", "above_valence_band_eV": null, "below_conduction_band_eV": null}]}, "ground_state": {"method": "r²SCAN", "program": "our DFT code", "energy_above_hull_meV_per_atom": 0, "magnetic_order": "none"}, "notes_on_the_results": {"notes": ["VASP then ran DD-RSH-CAM on two of the defect's structures and on the perfect cell, with the atoms held. Those are the states that were stable in r²SCAN or might become so, and the hybrid hasn't tested any other charge. The valence-band top is the perfect cell's highest level, moved by r²SCAN's step from its k-point to the true top, and the gap of 1.7 eV is DD-RSH-CAM's by our DFT code. These values leave out spin–orbit coupling, which narrows the ground state's gap by 0.09 eV. DD-RSH-CAM's share of exact exchange falls from 100% at short range to 8% at long range, which is the inverse of the crystal's electronic permittivity, and is half way between at 0.3 Å. Where a band edge is made of d levels whose shell isn't full, DD-RSH-CAM's gap can be far too wide: by 1 to 3 eV in the monoxides from MnO to NiO (Liu et al., 2020, J. Phys.: Condens. Matter 32, 015502). In our tests it is 0.7 eV too wide in TiO₂, whose shell is empty, and in LiCoO₂, whose cobalt has no moment, it is 6.5 eV where HSE06 gives 4.2.", "A carrier that is widely spread in r²SCAN isn't shown to be localised in the hybrid. In so small a cell its exchange with itself and the size correction then make its level too deep, so that isn't settled.", "As the Fermi level rises through the gap, the defect's charge goes from +1 to 0. (+1/0) isn't settled, and came out 1.59 eV above the valence-band top and 0.08 eV below the conduction-band bottom. No negative state was found to be stable in the gap.", "Counting from the valence-band top, the study from r²SCAN's energies, in HSE06's gap of 1.7 eV, has (+1/0) shallow, about 0.024 eV from its own band's edge by a hydrogen-like model.", "At a charge of +1, it has 4 S at 2.71 Å and 1 Pt at 2.79 Å, where Pt had 4 S at 2.32 Å, and lies 1.0 Å off the site. At a charge of 0, with one unpaired electron, it has 4 S at 2.72 Å and 1 Pt at 2.78 Å, where Pt had 4 S at 2.32 Å, and lies 1.0 Å off the site.", "The remaining notes are on the crystal's structure and ground state.", "Learned potentials relaxed some other structures of this formula and put them higher, and DFT didn't calculate them, so one may still be lower.", "At its size, the gap in r²SCAN is typically 20 to 40% too narrow, by our tests, and can be under half the real one."]}, "run_times": {"this_property": ["Our DFT code, r²SCAN DFPT permittivity and Born charges with their ground state (4 atoms, 486 k-points, 800-point k-mesh for the field's response in a reduced basis): 3.7 min on 4 vCPUs (Intel Xeon).", "Our DFT code, RPA@r²SCAN dielectric matrix at one q-point with its ground state (4 atoms, 8 k-points, 670 empty bands, 150 eV screening cutoff): 4 s on 4 vCPUs (AMD EPYC).", "Our DFT code, DD-RSH-CAM single point (4 atoms, 216 k-points): 9 s on 16 vCPUs (AMD EPYC).", "Our DFT code, DD-RSH-CAM's screened stand-in single point with band energies (4 atoms, 216 k-points, bands at 2 k-points): 18 s on 16 vCPUs (AMD EPYC).", "Our DFT code, r²SCAN single point (4 atoms, 128 k-points): 1 s on 4 vCPUs (AMD EPYC).", "Our DFT code, HSE06 single point with band energies (4 atoms, 216 k-points, bands at 2 k-points): 30 s on 16 vCPUs (AMD EPYC).", "Our DFT code, r²SCAN single point with band energies (4 atoms, 405 k-points, bands at 4 k-points): 3 s on 4 vCPUs (AMD EPYC).", "Our DFT code, r²SCAN DFPT Γ-point phonons, permittivity and Born charges with their ground state (4 atoms, 486 k-points, 800-point k-mesh for the field's response in a reduced basis): 63 s on 16 vCPUs (AMD EPYC).", "pydefect, finite-size charge corrections, 7 runs: 2 s each on 4 vCPUs (Intel Xeon), summing to 14 s.", "Its runs, timed or not, include those on the perfect crystal, and the semilocal search for the defect's structures."]}}